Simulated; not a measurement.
{"formula": "GaAlAs2", "space_group": "P-4m2", "property": "point defect", "of": {"defect": "Si on Ga's site"}, "method": {"name": "HSE06 supercell at one k-point, with the atoms relaxed from where r²SCAN left them after a search in PBEsol, and corrected for its size, with r²SCAN's changes of energy in a larger supercell of 96 atoms", "program": "VASP 6.6.1, with our DFT code for the band gap and the permittivities, and pydefect 0.10.1 for the correction", "known_error": "Twenty donors' levels were 0.13 eV from measured ones on average, but the eight deeper than 0.1 eV were 0.3 off and the worst 1.2; those tests had no larger supercell and no relaxation in the hybrid."}, "notes": ["Charges from +1 to −1 were calculated, in a supercell of 48 atoms whose images lie 10.6 Å apart. There, at one mean-value k-point, away from Γ, VASP relaxed nine defect structures with PBEsol, and then, with r²SCAN, the best at each charge that the defect held. A relaxation stops, often at its first step in the second functional, once it is predicted to gain under 4 meV more in the first or 8 meV in the second, and that gain is counted. One that runs out of steps may have up to 50 meV left. The size correction (after Kumagai and Oba) uses a static permittivity of 11.7 to 11.8 by axis.", "Only the nearest neighbours are listed, so longer bonds may be left out.", "The remaining notes are on the crystal's structure and ground state.", "The gap in r²SCAN is typically 20 to 30% too narrow, by our tests."], "caution": "Some of these results are doubtful; see the notes after them.", "values": {"host_band_gap_eV": 1.84, "stable_charges": [1, 0], "transition_levels": [{"charges": "+1/0", "above_valence_band_eV": null, "below_conduction_band_eV": null}]}, "structure": {"cell": {"a": 4.013, "c": 5.668}, "sites": [["Ga", "1a", 0, 0, 0], ["Al", "1c", 0.5, 0.5, 0.5], ["As", "2g", 0, 0.5, 0.2507]], "relaxed_in": "r²SCAN", "starting_structure": "an ordered model of a disordered alloy, made by putting other elements into a structure from the Materials Project or the Crystallography Open Database and relaxing it with the learned potential PET-OMat"}, "ground_state": {"method": "r²SCAN", "program": "our DFT code", "energy_above_hull_meV_per_atom": 4, "magnetic_order": "none"}, "notes_on_the_results": {"notes": ["VASP then relaxed the perfect cell and three of the defect's structures in HSE06, on the same lattice. The perfect cell's atoms hardly moved. The valence-band top is the perfect cell's highest level, moved by r²SCAN's step from its k-point to the true top, and the gap of 1.8 eV is HSE06's by our DFT code.", "A carrier is widely spread in the hybrid. In so small a cell its exchange with itself and the size correction then make its level too deep, so that isn't settled.", "With r²SCAN, VASP also relaxed the states that are stable or nearly so in a larger supercell, of 96 atoms whose images lie 13.9 Å apart, and corrected them likewise. That changed their energies by −0.01 eV at +1, −0.20 eV at 0 and −0.02 eV at −1. HSE06 wasn't run in that cell, and its energies at those charges are given the same changes.", "As the Fermi level rises through the gap, the defect's charge goes from +1 to 0. (+1/0) isn't settled, and came out 1.79 eV above the valence-band top and 0.05 eV below the conduction-band bottom. No negative state was found to be stable in the gap (though the crossing (0/−1) lies only 0.32 eV inside the conduction band).", "Counting from the valence-band top, the study from r²SCAN's energies, in the same gap, has (+1/0) shallow, about 0.017 eV from the conduction-band bottom by a hydrogen-like model.", "At a charge of +1, it has 4 As at 2.39 Å, where Ga had 4 As at 2.46 Å. At a charge of 0, with one unpaired electron and 45% of the atoms' spin on one Si and two As, it has 4 As at 2.41 Å, where Ga had 4 As at 2.46 Å.", "At a charge of −1 it can rearrange, but the best such structure that was found misses being stable by 0.32 eV where it comes nearest: it has 3 As at 2.41 Å and 2 Al at 2.92 Å, where Ga had 4 As at 2.46 Å, and lies 1.4 Å off the site.", "The defect's own relaxation in HSE06 gained 0.00 eV at +1, 0.00 eV at 0 and 0.02 eV at −1. At a charge of 0 a carrier has a wide orbital, which in so small a cell gains up to 0.12 eV too much by exchange with itself, so it may be bound that much less.", "Another form of this crystal is 1 meV per atom lower, so this one may be unstable to a distortion that this supercell can't hold."]}, "run_times": {"this_property": ["Our DFT code, r²SCAN single point (4 atoms, 96 k-points): 5 s on 4 vCPUs (AMD EPYC).", "Our DFT code, HSE06 single point with band energies (4 atoms, 245 k-points, bands at 2 k-points): 21 s on 16 vCPUs (AMD EPYC).", "Our DFT code, r²SCAN single point with band energies (4 atoms, 245 k-points, bands at 4 k-points): 5 s on 4 vCPUs (AMD EPYC).", "Our DFT code, r²SCAN DFPT Γ-point phonons, permittivity and Born charges with their ground state (4 atoms, 150 k-points, 968-point k-mesh for the density and further k-points of its own for the field's response): 52 s on 4 vCPUs (AMD EPYC).", "pydefect, finite-size charge corrections, 12 runs: 2 s each on 4 vCPUs (AMD EPYC), summing to 24 s.", "Its runs, timed or not, include those on the perfect crystal, and the semilocal search for the defect's structures."]}}